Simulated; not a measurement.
{"subject": "A step of wet etching: the Si–O bond of Si(OSiH₃)₃–OSiH₃, attacked in water by HF with H₃PO₄, with 3 further water molecules", "context": "The cluster is a free molecule that stands for one site of SiO₂, with no lattice to hold it. The etchant is met in hot phosphoric acid with a fluoride. Clusters and etchants are crossed systematically, so this needn't be a workable etch, and one step's rate isn't a film's etch rate.", "cluster_smiles": "[SiH3]O[Si:1](O[SiH3])(O[SiH3])[O:2][SiH3]", "etchant_smiles": "[FH:3].OP(O)(O)=O", "numbered_atoms": "1 is the centre, 2 leaves it, and 3 or an atom like it attacks. Protons on N, O, S and halogens are free to move, so the names are of the starting forms.", "total_charge": 0, "method": {"search": "A learned potential (OrbMol-v2), with a correction for the solvent that we fitted to DFT, searched at random for the complexes, intermediates and saddles, with protons passing directly or by way of the other molecules. It kept only paths on which the named etchant breaks the named bond, though a water may bind the centre too, and which leave the cluster's other bonds whole. So an attack by another of the molecules, on another bond or on a capping group may be faster. Most of that search ran on a quicker network that we taught to copy the potential, which then refined the lowest. All structures are closed shells, so no path by way of radicals, or of the solid's own electrons and holes, was searched.", "structures_and_vibrations": "B3LYP-D4 in PySCF, in a C-PCM continuum of water with SMD's radii (but at least 2 Å for metals), then converged the lowest candidates, followed each saddle downhill to both its ends by relaxations in short steps, and gave the vibrations, by differences of its forces. Its basis is def2-SVP on H to F, and def2-TZVP on heavier atoms without the main groups' f functions, with diffuse functions on N, chalcogens and halogens. Every structure, vibration and energy here is from DFT or beyond. ", "energies": "Final energies are single points by PySCF, in the def2-TZVPD basis with density fitting, in SMD's continuum of water at 25 °C, with SMD18's radii for Br and I and at least 2 Å for each metal. Elements past Kr have def2's scalar-relativistic core potentials, and there is no other relativity, no spin–orbit coupling and no counterpoise correction. The second continuum is C-PCM, with 1.2 times the van der Waals radii (1.32 Å for H, and at least 2.4 Å for metals) and no surface tensions. The values in a vacuum are on the same structures. There most ions with two or more negative charges don't bind their last electrons, which only the basis holds in. CCSD(T) is a composite estimate of its basis limit in a vacuum, with ωB97M-V's solvation energy added: Hartree–Fock in quadruple zeta, MP2's correlation extrapolated from triple and quadruple zeta (both by PySCF), and Psi4's DLPNO-CCSD(T) less its local MP2 in triple zeta, with its normal cut-offs, but for a tight one on pairs and looser ones on triples. The bases are jun-cc-pV(n+d)Z for H, B to F and Al to Cl, cc-pwCVnZ for the d block, and aug-cc-pwCVnZ less its highest diffuse shell for the heavier p block, with core potentials from Cu on. The d block's outer cores and the heavier p block's d shells are correlated, and other cores are frozen. On 14 small reactions of ours, the local approximation was 0.014 eV (0.6% of their mean size) from canonical CCSD(T) on average, and at most 0.04 eV (3%), and bound every complex a little too weakly.", "charges_and_bond_orders": "Charges, Wiberg's bond orders (both in intrinsic atomic orbitals) and frontier levels are ωB97M-V's in SMD. Atoms are numbered by their lines in that point's own structure, and angles are in degrees.", "free_energies": "A free energy adds to each method's energy the zero-point and thermal terms of a rigid rotor and harmonic oscillator, with Grimme's free-rotor entropy for soft modes, at 1 mol/L. Each state is the lowest arrangement that was found for it, with no symmetry number or entropy of conformers, so values are for one bond. Changes of conformer and of hydrogen bonds, the moves of protons away from an intermediate's centre or within the reactants' and products' complexes, and a metal's uptake of water are all taken to be fast.", "barriers_and_rates": "The barrier is the largest rise in free energy along the path, from the separate reactants, their complex, or any intermediate that is reached before that rise's top. B3LYP-D4, with estimated thermal terms, judges which minima off the path are so reached. But where such a minimum seemed deep enough to raise the barrier, and its way in lay within about 30 kJ/mol of that top, ωB97M-V at 25 °C settles it for all methods. Every method's barrier is along the path that is lowest by ωB97M-V, which needn't be its own lowest. Rates are Eyring's, with no tunnelling or recrossing. The continuum is that of pure water at 25 °C at every temperature, which is a rough stand-in for a hot or concentrated bath, and its own entropy is counted in the energy. Bringing molecules together costs a gas's entropy here, so a barrier from the separate reactants probably grows too fast with temperature, by roughly 15 kJ/mol in 100 K, and these rates give no reliable activation energy."}, "known_errors": "These calculations missed their check against measurements, in every method. On 31 measured rates of molecules in water, ωB97M-V's barriers are 13 kJ/mol (17%) off on average, which is over a hundredfold in rate. It orders 49 of 53 clearly different pairs of molecules' rates rightly, but its differences are about as far off as the measured ones are large. Against 19 etch rates of Si, Ge and their compounds, each taken as one site's barrier, it's 27 kJ/mol (30%) off, and orders only 16 of 21 clear pairs rightly, so it doesn't predict selectivities. Its 22 activation energies are 30 kJ/mol (51%) too low on average. No molecule tested an oxidation, fluoride's attack on Si, or any bond of Si or Ge but Si–O, and nothing tested HfO₂, ZrO₂, a low-k film or any III–V compound but AlN. For Si–O bonds, ωB97M-V's barriers are 13 kJ/mol (19%) too high on average for four methylsiloxanes with H₃O⁺ and OH⁻, but 30 (30%) too low against six etch rates of silica. In our own tests, three new searches in place of the one, with an earlier and less thorough way of following them up, moved 102 barriers by 4 kJ/mol (6%) on average, 13 of them by over 10, and by at most 26. Converging and vibrating the structures again in a triple-zeta basis on every atom moved 21 smaller cases' barriers by 1.2 kJ/mol (1.4%) on average, and by at most 4. The forces leave out the grid's response. Adding it, on a finer grid, moved 34 structures' free energies by 0.3 kJ/mol on average (0.4% of a typical barrier), and by at most 3.", "separate_reactants": {"about": "The zero of every level is the cluster alone at 1 mol/L, and the etchant together with its waters at 1 mol/L, each in the continuum. That leaves out the coming together of HF and H₃PO₄ from a dilute bath, whose free energy is +3 kJ/mol by ωB97M-V at 1 mol/L, from three waters round each.", "cluster": {"centre": "Si3", "centre's_charge": 1.95, "centre's_neighbours": [{"atoms": "Si3–O8", "group": "O(Si), which leaves", "length_ang": 1.62, "bond_order": 0.73, "charge": -1.02, "hydrogen_bonds_accepted": 0}, {"atoms": "Si3–O2", "group": "O(Si)", "length_ang": 1.618, "bond_order": 0.73, "charge": -1.01, "hydrogen_bonds_accepted": 0, "angle_from_the_leaving_atom": 110}, {"atoms": "Si3–O4", "group": "O(Si)", "length_ang": 1.62, "bond_order": 0.73, "charge": -1.02, "hydrogen_bonds_accepted": 0, "angle_from_the_leaving_atom": 110}, {"atoms": "Si3–O6", "group": "O(Si)", "length_ang": 1.615, "bond_order": 0.74, "charge": -1.01, "hydrogen_bonds_accepted": 0, "angle_from_the_leaving_atom": 110}], "highest_filled_eV": -11.039, "lowest_empty_eV": 0.713, "imaginary_modes_counted_as_real_per_cm": ["9i"]}, "etchant_with_its_waters": {"molecules": "H₃PO₄ + HF + 3 H₂O", "highest_filled_eV": -11.449}}, "mechanism": "associative: the centre takes a new group, and the bond breaks afterwards", "lowest_path_found": [{"point": "the reactants' complex", "molecules": "Si₅H₁₂O₄ + H₃PO₄ + HF + 3 H₂O", "free_energy_at_25_C_kJ_per_mol": {"ωB97M-V": 41.0, "PBE0-D3(BJ)": 35.6, "r²SCAN-D4": 36.6, "LC-ωPBE-D3(BJ)": 35.5, "ωB97M-V in C-PCM": 47.5}, "energy_without_thermal_terms_by_ωB97M-V_kJ_per_mol": -28.5, "centre": "Si3", "centre's_charge": 1.94, "centre's_neighbours": [{"atoms": "Si3–O8", "group": "O(Si), which leaves", "length_ang": 1.626, "bond_order": 0.72, "charge": -1.0, "hydrogen_bonds_accepted": 1}, {"atoms": "Si3–O2", "group": "O(Si)", "length_ang": 1.64, "bond_order": 0.7, "charge": -0.99, "hydrogen_bonds_accepted": 1, "angle_from_the_leaving_atom": 108}, {"atoms": "Si3–O4", "group": "O(Si)", "length_ang": 1.612, "bond_order": 0.75, "charge": -1.01, "hydrogen_bonds_accepted": 0, "angle_from_the_leaving_atom": 110}, {"atoms": "Si3–O6", "group": "O(Si)", "length_ang": 1.606, "bond_order": 0.76, "charge": -1.0, "hydrogen_bonds_accepted": 0, "angle_from_the_leaving_atom": 109}]}, {"point": "saddle 1", "what": "Between the two ends of its descents, Si3–F10 forms and H32 moves from F10 to O18.", "unstable_mode_per_cm": "152i", "that_mode_mostly_changes": ["Si3–F10", "F10–H32"], "free_energy_at_25_C_kJ_per_mol": {"ωB97M-V": 70.3, "PBE0-D3(BJ)": 75.6, "r²SCAN-D4": 64.5, "LC-ωPBE-D3(BJ)": 70.6, "ωB97M-V in C-PCM": 83.2}, "energy_without_thermal_terms_by_ωB97M-V_kJ_per_mol": -13.8, "centre": "Si3", "centre's_charge": 1.89, "centre's_neighbours": [{"atoms": "Si3–O8", "group": "O(Si), which leaves", "length_ang": 1.709, "bond_order": 0.59, "charge": -1.0, "hydrogen_bonds_accepted": 1}, {"atoms": "Si3–O2", "group": "O(Si)", "length_ang": 1.64, "bond_order": 0.71, "charge": -1.0, "hydrogen_bonds_accepted": 0, "angle_from_the_leaving_atom": 96}, {"atoms": "Si3–O4", "group": "O(Si)", "length_ang": 1.636, "bond_order": 0.71, "charge": -1.0, "hydrogen_bonds_accepted": 0, "angle_from_the_leaving_atom": 98}, {"atoms": "Si3–O6", "group": "O(Si)", "length_ang": 1.634, "bond_order": 0.73, "charge": -1.0, "hydrogen_bonds_accepted": 0, "angle_from_the_leaving_atom": 97}, {"atoms": "Si3–F10", "group": "F", "length_ang": 2.086, "bond_order": 0.25, "charge": -0.58, "hydrogen_bonds_accepted": 1, "angle_from_the_leaving_atom": 179}], "other_changing_bonds": [{"atoms": "F10–H32", "length_ang": 1.326, "bond_order": 0.25}, {"atoms": "O18–H32", "length_ang": 1.073, "bond_order": 0.57}]}, {"point": "intermediate 1", "what": "an adduct", "molecules": "Si₅H₁₂O₄F⁻ + H₄PO₄⁺ + 3 H₂O", "free_energy_at_25_C_kJ_per_mol": {"ωB97M-V": 57.9, "PBE0-D3(BJ)": 56.6, "r²SCAN-D4": 48.5, "LC-ωPBE-D3(BJ)": 54.2, "ωB97M-V in C-PCM": 62.3}, "energy_without_thermal_terms_by_ωB97M-V_kJ_per_mol": -19.3, "centre": "Si3", "centre's_charge": 1.89, "centre's_neighbours": [{"atoms": "Si3–O8", "group": "O(Si), which leaves", "length_ang": 1.783, "bond_order": 0.5, "charge": -0.96, "hydrogen_bonds_accepted": 1}, {"atoms": "Si3–O2", "group": "O(Si)", "length_ang": 1.658, "bond_order": 0.69, "charge": -1.0, "hydrogen_bonds_accepted": 0, "angle_from_the_leaving_atom": 89}, {"atoms": "Si3–O4", "group": "O(Si)", "length_ang": 1.691, "bond_order": 0.64, "charge": -0.97, "hydrogen_bonds_accepted": 1, "angle_from_the_leaving_atom": 90}, {"atoms": "Si3–O6", "group": "O(Si)", "length_ang": 1.67, "bond_order": 0.66, "charge": -1.0, "hydrogen_bonds_accepted": 1, "angle_from_the_leaving_atom": 91}, {"atoms": "Si3–F10", "group": "F", "length_ang": 1.729, "bond_order": 0.48, "charge": -0.62, "hydrogen_bonds_accepted": 0, "angle_from_the_leaving_atom": 178}]}, {"point": "saddle 2", "what": "Between the two ends of its descents, H34 moves from O14 to O8.", "unstable_mode_per_cm": "572i", "that_mode_mostly_changes": ["O8–H34", "O14–H34"], "free_energy_at_25_C_kJ_per_mol": {"ωB97M-V": 59.2, "PBE0-D3(BJ)": 56.4, "r²SCAN-D4": 48.1, "LC-ωPBE-D3(BJ)": 54.3, "ωB97M-V in C-PCM": 71.5}, "energy_without_thermal_terms_by_ωB97M-V_kJ_per_mol": -19.2, "centre": "Si3", "centre's_charge": 1.9, "centre's_neighbours": [{"atoms": "Si3–O8", "group": "O(Si), which leaves", "length_ang": 1.835, "bond_order": 0.45, "charge": -0.91, "hydrogen_bonds_accepted": 1}, {"atoms": "Si3–O2", "group": "O(Si)", "length_ang": 1.652, "bond_order": 0.69, "charge": -1.0, "hydrogen_bonds_accepted": 0, "angle_from_the_leaving_atom": 87}, {"atoms": "Si3–O4", "group": "O(Si)", "length_ang": 1.676, "bond_order": 0.67, "charge": -0.98, "hydrogen_bonds_accepted": 1, "angle_from_the_leaving_atom": 90}, {"atoms": "Si3–O6", "group": "O(Si)", "length_ang": 1.665, "bond_order": 0.67, "charge": -1.0, "hydrogen_bonds_accepted": 1, "angle_from_the_leaving_atom": 90}, {"atoms": "Si3–F10", "group": "F", "length_ang": 1.714, "bond_order": 0.49, "charge": -0.61, "hydrogen_bonds_accepted": 0, "angle_from_the_leaving_atom": 179}], "other_changing_bonds": [{"atoms": "O8–H34", "length_ang": 1.212, "bond_order": 0.4}, {"atoms": "O14–H34", "length_ang": 1.192, "bond_order": 0.43}]}, {"point": "intermediate 2", "what": "an adduct", "molecules": "Si₅H₁₃O₄F + H₃PO₄ + 3 H₂O", "free_energy_at_25_C_kJ_per_mol": {"ωB97M-V": 54.0, "PBE0-D3(BJ)": 55.9, "r²SCAN-D4": 51.9, "LC-ωPBE-D3(BJ)": 52.2, "ωB97M-V in C-PCM": 60.0}, "energy_without_thermal_terms_by_ωB97M-V_kJ_per_mol": -31.1, "centre": "Si3", "centre's_charge": 1.91, "centre's_neighbours": [{"atoms": "Si3–O8", "group": "OH(Si), which leaves", "length_ang": 1.917, "bond_order": 0.37, "charge": -0.84, "hydrogen_bonds_accepted": 0}, {"atoms": "Si3–O2", "group": "O(Si)", "length_ang": 1.644, "bond_order": 0.7, "charge": -1.0, "hydrogen_bonds_accepted": 0, "angle_from_the_leaving_atom": 84}, {"atoms": "Si3–O4", "group": "O(Si)", "length_ang": 1.666, "bond_order": 0.68, "charge": -0.99, "hydrogen_bonds_accepted": 1, "angle_from_the_leaving_atom": 88}, {"atoms": "Si3–O6", "group": "O(Si)", "length_ang": 1.649, "bond_order": 0.69, "charge": -1.0, "hydrogen_bonds_accepted": 1, "angle_from_the_leaving_atom": 88}, {"atoms": "Si3–F10", "group": "F", "length_ang": 1.692, "bond_order": 0.52, "charge": -0.61, "hydrogen_bonds_accepted": 0, "angle_from_the_leaving_atom": 177}]}, {"point": "saddle 3", "what": "Between the two ends of its descents, Si3–O8 breaks.", "unstable_mode_per_cm": "95i", "that_mode_mostly_changes": ["Si3–O8"], "free_energy_at_25_C_kJ_per_mol": {"ωB97M-V": 55.6, "PBE0-D3(BJ)": 60.7, "r²SCAN-D4": 56.6, "LC-ωPBE-D3(BJ)": 58.3, "ωB97M-V in C-PCM": 60.7}, "energy_without_thermal_terms_by_ωB97M-V_kJ_per_mol": -25.7, "centre": "Si3", "centre's_charge": 1.94, "centre's_neighbours": [{"atoms": "Si3–O8", "group": "OH(Si), which leaves", "length_ang": 2.334, "bond_order": 0.17, "charge": -0.86, "hydrogen_bonds_accepted": 0}, {"atoms": "Si3–O2", "group": "O(Si)", "length_ang": 1.616, "bond_order": 0.74, "charge": -1.0, "hydrogen_bonds_accepted": 0, "angle_from_the_leaving_atom": 78}, {"atoms": "Si3–O4", "group": "O(Si)", "length_ang": 1.64, "bond_order": 0.71, "charge": -0.99, "hydrogen_bonds_accepted": 1, "angle_from_the_leaving_atom": 83}, {"atoms": "Si3–O6", "group": "O(Si)", "length_ang": 1.626, "bond_order": 0.73, "charge": -0.99, "hydrogen_bonds_accepted": 1, "angle_from_the_leaving_atom": 80}, {"atoms": "Si3–F10", "group": "F", "length_ang": 1.646, "bond_order": 0.57, "charge": -0.59, "hydrogen_bonds_accepted": 0, "angle_from_the_leaving_atom": 178}]}, {"point": "the products' complex", "molecules": "Si₄H₉O₃F + H₃PO₄ + SiH₄O + 3 H₂O", "free_energy_at_25_C_kJ_per_mol": {"ωB97M-V": 25.0, "PBE0-D3(BJ)": 29.2, "r²SCAN-D4": 24.3, "LC-ωPBE-D3(BJ)": 27.6, "ωB97M-V in C-PCM": 33.0}, "energy_without_thermal_terms_by_ωB97M-V_kJ_per_mol": -53.2, "centre": "Si3", "centre's_charge": 2.0, "centre's_neighbours": [{"atoms": "Si3–O8", "group": "OH(Si), which leaves", "length_ang": 4.487, "bond_order": 0, "charge": -0.88, "hydrogen_bonds_accepted": 2}, {"atoms": "Si3–O2", "group": "O(Si)", "length_ang": 1.608, "bond_order": 0.75, "charge": -1.01, "hydrogen_bonds_accepted": 0}, {"atoms": "Si3–O4", "group": "O(Si)", "length_ang": 1.598, "bond_order": 0.76, "charge": -1.01, "hydrogen_bonds_accepted": 0}, {"atoms": "Si3–O6", "group": "O(Si)", "length_ang": 1.614, "bond_order": 0.74, "charge": -1.0, "hydrogen_bonds_accepted": 1}, {"atoms": "Si3–F10", "group": "F", "length_ang": 1.612, "bond_order": 0.62, "charge": -0.58, "hydrogen_bonds_accepted": 0}]}], "barrier": {"at_25_C_kJ_per_mol": {"ωB97M-V": 70.3, "PBE0-D3(BJ)": 75.6, "r²SCAN-D4": 64.5, "LC-ωPBE-D3(BJ)": 70.6, "ωB97M-V in C-PCM": 83.2}, "range_over_the_methods_kJ_per_mol": 18.7, "that_range_as_percent_of_ωB97M-V's_barrier": 27, "by_ωB97M-V_it_runs": "from the separate reactants to saddle 1", "its_parts_by_ωB97M-V_kJ_per_mol": {"energy_in_a_vacuum": -53.7, "the_continuum": 39.9, "zero_point_energy": 11.7, "thermal_enthalpy": -6.4, "minus_T_times_entropy": 78.8}, "the_same_rise_by_the_structures'_B3LYP-D4_kJ_per_mol": 76.8}, "rates": [{"celsius": 25, "barrier_by_ωB97M-V_kJ_per_mol": 70.3, "log10_of_the_rate_per_second_with_1_mol_per_L_of_etchant_with_its_parts_together": {"ωB97M-V": 0.5, "PBE0-D3(BJ)": -0.5, "r²SCAN-D4": 1.5, "LC-ωPBE-D3(BJ)": 0.4, "ωB97M-V in C-PCM": -1.8}}, {"celsius": 80, "barrier_by_ωB97M-V_kJ_per_mol": 84.1, "log10_of_the_rate_per_second_with_1_mol_per_L_of_etchant_with_its_parts_together": {"ωB97M-V": 0.4, "PBE0-D3(BJ)": -0.4, "r²SCAN-D4": 1.3, "LC-ωPBE-D3(BJ)": 0.4, "ωB97M-V in C-PCM": -1.5}}, {"celsius": 160, "barrier_by_ωB97M-V_kJ_per_mol": 104.0, "log10_of_the_rate_per_second_with_1_mol_per_L_of_etchant_with_its_parts_together": {"ωB97M-V": 0.4, "PBE0-D3(BJ)": -0.2, "r²SCAN-D4": 1.1, "LC-ωPBE-D3(BJ)": 0.4, "ωB97M-V in C-PCM": -1.1}}], "net_reaction": {"about": "That bond's reaction with the neutral reagent, between separate molecules in the continuum with no explicit water, each at 1 mol/L but for water, which is pure. Against eight measured equilibria, ωB97M-V's net reactions are 28 kJ/mol (109%) too favourable for the four in which HF replaces a borate's OH, and 6 (47%) off on average for the rest. Against the NBS tables (Wagman et al., J. Phys. Chem. Ref. Data 11, Suppl. 2, 1982), ωB97M-V in SMD hydrates a lone HF 14 kJ/mol (43%) too weakly, and a water 4 kJ/mol (16%) too strongly, which by itself makes the side with HF too high.", "smiles": "F + [SiH3]O[Si](O[SiH3])(O[SiH3])O[SiH3] >> F[Si](O[SiH3])(O[SiH3])O[SiH3] + O[SiH3]", "free_energy_at_25_C_kJ_per_mol": {"ωB97M-V": -24.6, "PBE0-D3(BJ)": -21.9, "r²SCAN-D4": -27.3, "LC-ωPBE-D3(BJ)": -19.9, "CCSD(T)": -23.9, "ωB97M-V in C-PCM": -21.8}, "energy_without_thermal_terms_by_ωB97M-V_kJ_per_mol": -20.7}, "other_saddles_or_held_points": {"about": "These are the structures' own B3LYP-D4 energies, with no thermal terms, above the reactants' complex. None is on the paths above.", "list": [{"between": ["the reactants' complex", "intermediate 2"], "is_a_saddle": true, "energy_kJ_per_mol": 49.0, "changing_bonds_ang": ["Si–F 2.24", "O–H 1.54", "F–H 1.29", "O–H 1.08", "O–H 1.03", "O–H 1.06", "O–H 1.44"]}]}, "starts_in_the_search": 9755, "series": ["Si–OSiH₃, with OH or OSiH₃ on the centre, in which what changes is the number of OSiH₃ groups on the centre", "Si–OSiH₃, with F or OSiH₃ on the centre, in which what changes is the number of OSiH₃ groups on the centre", "Si–OSiH₃, with OSiH₃ or CH₃ on the centre, in which what changes is the number of CH₃ groups on the centre", "Si–OSiH₃, with OSiH₃ or H on the centre, in which what changes is the number of H groups on the centre", "Si(OSiH₃)₃–OSiH₃ with each etchant"], "structures_ang": {"the separate cluster": ["Si -1.192 -1.717 2.276", "O -0.596 -0.362 1.550", "Si -0.119 0.371 0.189", "O 1.457 0.733 0.298", "Si 2.892 0.341 1.013", "O -0.957 1.737 -0.004", "Si -1.911 2.668 -0.976", "O -0.377 -0.610 -1.075", "Si 0.247 -1.410 -2.373", "H -0.313 -2.060 3.416", "H -2.563 -1.438 2.763", "H -1.220 -2.835 1.303", "H 3.979 0.722 0.084", "H 2.938 -1.116 1.281", "H 3.029 1.087 2.286", "H -2.137 1.975 -2.267", "H -3.203 2.896 -0.291", "H -1.230 3.962 -1.209", "H -0.202 -0.740 -3.615", "H 1.728 -1.398 -2.302", "H -0.251 -2.804 -2.345"], "the reactants' complex": ["Si 3.249 0.700 -0.135", "O 1.646 0.237 -0.307", "Si 0.889 -0.880 -1.237", "O 1.966 -1.438 -2.299", "Si 2.804 -2.708 -2.945", "O -0.375 -0.211 -1.968", "Si -1.058 1.045 -2.792", "O 0.369 -2.081 -0.273", "Si -0.943 -3.096 -0.098", "F -3.100 0.558 -0.041", "O 0.066 1.665 1.413", "P -0.654 0.781 2.512", "O 0.406 -0.020 3.326", "O -1.447 1.669 3.396", "O -1.468 -0.321 1.739", "O 1.656 -1.999 2.277", "O -2.934 3.707 2.444", "O -3.297 2.911 -0.023", "H 3.283 1.641 1.003", "H 4.069 -0.500 0.142", "H 3.701 1.358 -1.380", "H 4.250 -2.414 -2.830", "H 2.471 -3.946 -2.202", "H 2.423 -2.848 -4.368", "H -0.281 1.289 -4.031", "H -1.038 2.261 -1.948", "H -2.446 0.669 -3.132", "H -2.183 -2.386 -0.477", "H -0.980 -3.520 1.316", "H -0.744 -4.269 -0.979", "H -2.103 0.021 1.040", "H 0.608 1.161 0.756", "H 0.913 -0.786 2.872", "H -2.361 2.994 2.828", "H 2.617 -1.875 2.229", "H 1.355 -2.089 1.351", "H -3.144 3.258 0.916", "H -2.411 4.521 2.509", "H -2.593 3.296 -0.571", "H -3.181 1.642 -0.035"], "saddle 1": ["Si -0.025 -2.600 -3.364", "O -0.661 -2.084 -1.933", "Si -0.344 -0.960 -0.781", "O -0.614 0.614 -1.135", "Si -1.874 1.614 -1.467", "O 0.737 -1.295 0.398", "Si 2.346 -1.629 0.526", "O -1.749 -1.246 0.148", "Si -3.023 -2.264 -0.090", "F 1.372 -0.646 -1.925", "O 1.721 1.437 1.848", "P 0.959 2.695 1.341", "O 1.409 3.057 -0.033", "O 1.212 3.900 2.350", "O -0.574 2.496 1.491", "O 0.706 0.084 3.754", "O -1.608 0.306 2.331", "O 2.187 1.610 -1.941", "H -0.968 -3.624 -3.878", "H 0.062 -1.500 -4.352", "H 1.302 -3.231 -3.180", "H -2.863 1.639 -0.365", "H -2.556 1.149 -2.702", "H -1.336 2.974 -1.690", "H 2.694 -2.811 -0.299", "H 2.578 -1.961 1.953", "H 3.219 -0.495 0.158", "H -3.724 -1.961 -1.362", "H -3.957 -2.045 1.041", "H -2.594 -3.684 -0.095", "H -0.967 1.609 1.823", "H 1.814 0.604 -1.920", "H 1.848 2.158 -1.127", "H 2.096 4.302 2.286", "H 1.081 -0.810 3.780", "H -0.197 -0.014 3.368", "H -1.729 -0.312 1.560", "H -2.488 0.444 2.716", "H 1.349 0.908 2.650", "H 3.158 1.575 -1.885"], "intermediate 1": ["Si 3.409 2.708 1.022", "O 2.296 1.498 0.889", "Si 0.670 1.390 0.583", "O 0.039 1.289 -0.982", "Si -0.277 2.541 -2.050", "O -0.479 1.382 1.795", "Si -0.597 0.839 3.351", "O 0.814 -0.387 0.648", "Si 2.213 -1.277 0.710", "F 0.565 3.112 0.475", "O -1.073 -0.909 -1.765", "P -2.084 -1.472 -0.708", "O -2.596 -2.821 -1.206", "O -1.349 -1.578 0.646", "O -3.327 -0.568 -0.583", "O -3.012 1.643 0.586", "O 0.924 -2.853 -2.551", "O -0.942 -4.578 -1.708", "H 3.071 3.624 2.137", "H 3.513 3.478 -0.241", "H 4.709 2.056 1.304", "H -1.354 3.425 -1.558", "H -0.731 1.863 -3.287", "H 0.954 3.310 -2.334", "H -2.037 0.824 3.697", "H 0.129 1.762 4.256", "H -0.029 -0.522 3.488", "H 1.779 -2.693 0.627", "H 3.106 -0.980 -0.434", "H 2.940 -1.083 1.985", "H -2.147 1.627 1.053", "H -0.577 -0.065 -1.480", "H -1.877 -3.610 -1.399", "H -0.398 -1.097 0.690", "H -3.678 1.794 1.276", "H -3.207 0.344 -0.082", "H 0.350 -2.076 -2.404", "H 1.090 -2.868 -3.506", "H -0.164 -4.049 -2.041", "H -0.639 -5.024 -0.900"], "saddle 2": ["Si 3.375 2.579 1.823", "O 2.226 1.506 1.320", "Si 0.872 1.538 0.373", "O 0.951 1.249 -1.276", "Si 1.189 2.347 -2.515", "O -0.649 1.752 1.014", "Si -1.389 1.260 2.414", "O 0.740 -0.267 0.671", "Si 1.934 -1.237 1.334", "F 1.038 3.223 0.100", "O 0.230 -1.106 -2.340", "P -1.223 -1.456 -1.816", "O -1.599 -2.808 -2.341", "O -1.197 -1.326 -0.279", "O -2.225 -0.397 -2.393", "O -2.458 1.865 -1.160", "O -1.833 -3.476 1.282", "O -1.848 -4.786 -0.866", "H 4.337 1.812 2.648", "H 2.768 3.653 2.645", "H 4.082 3.176 0.666", "H 0.075 3.318 -2.591", "H 1.209 1.529 -3.750", "H 2.485 3.043 -2.364", "H -2.197 0.044 2.172", "H -2.275 2.360 2.859", "H -0.364 0.984 3.448", "H 1.424 -2.619 1.167", "H 3.209 -1.094 0.599", "H 2.118 -0.959 2.774", "H -1.840 1.917 -0.400", "H 0.597 -0.263 -1.950", "H -1.860 -4.344 0.083", "H -0.241 -0.811 0.211", "H -2.237 2.625 -1.721", "H -2.275 0.501 -1.911", "H -1.660 -2.611 0.837", "H -2.709 -3.392 1.692", "H -1.719 -3.970 -1.533", "H -1.061 -5.357 -0.924"], "intermediate 2": ["Si 2.446 3.445 1.709", "O 1.615 2.098 1.230", "Si 0.364 1.731 0.228", "O 0.635 1.253 -1.345", "Si 0.807 2.201 -2.714", "O -1.180 1.532 0.771", "Si -2.018 1.031 2.110", "O 0.731 -0.073 0.762", "Si 2.095 -0.591 1.619", "F 0.111 3.343 -0.221", "O 0.143 -1.280 -2.198", "P -1.165 -1.843 -1.510", "O -1.283 -3.310 -1.981", "O -1.083 -1.645 -0.020", "O -2.412 -1.163 -2.152", "O -2.892 1.269 -1.498", "O -0.562 -3.802 1.639", "O -0.016 -5.064 -0.683", "H 3.495 2.980 2.644", "H 1.540 4.391 2.400", "H 3.072 4.109 0.542", "H -0.470 2.872 -3.047", "H 1.169 1.257 -3.795", "H 1.888 3.191 -2.525", "H -1.247 0.015 2.860", "H -3.302 0.466 1.641", "H -2.270 2.202 2.982", "H 1.975 -2.066 1.623", "H 3.317 -0.178 0.903", "H 2.064 -0.078 3.001", "H -2.324 1.485 -0.729", "H 0.418 -0.383 -1.867", "H -0.111 -4.707 0.242", "H 0.017 -0.762 0.486", "H -2.644 1.904 -2.188", "H -2.582 -0.181 -1.900", "H -0.762 -2.979 1.138", "H 0.209 -3.581 2.184", "H -0.721 -4.029 -1.473", "H 0.936 -5.057 -0.870"], "saddle 3": ["Si 2.075 3.638 1.917", "O 1.183 2.401 1.274", "Si 0.003 2.085 0.217", "O 0.429 1.470 -1.242", "Si 0.626 2.265 -2.711", "O -1.450 1.619 0.779", "Si -2.047 1.051 2.229", "O 0.549 -0.055 0.971", "Si 2.049 -0.400 1.604", "F -0.374 3.613 -0.267", "O 0.467 -1.169 -2.024", "P -0.831 -1.962 -1.579", "O -0.663 -3.373 -2.195", "O -0.986 -1.910 -0.089", "O -2.059 -1.386 -2.353", "O -3.023 0.852 -1.524", "O -0.071 -3.996 1.454", "O 0.747 -5.031 -0.902", "H 3.101 3.023 2.785", "H 1.192 4.523 2.712", "H 2.717 4.409 0.828", "H -0.685 2.755 -3.188", "H 1.171 1.254 -3.640", "H 1.576 3.385 -2.543", "H -2.310 -0.399 2.125", "H -3.315 1.774 2.475", "H -1.078 1.335 3.309", "H 3.108 0.208 0.767", "H 2.143 0.119 2.987", "H 2.210 -1.873 1.612", "H -2.550 1.154 -0.723", "H 0.533 -0.261 -1.638", "H 1.701 -4.886 -1.008", "H -0.022 -0.802 0.630", "H -2.889 1.558 -2.177", "H -2.423 -0.489 -2.020", "H -0.826 -4.475 1.828", "H -0.463 -3.225 0.979", "H -0.047 -4.043 -1.690", "H 0.534 -4.757 0.030"], "the products' complex": ["Si 2.639 1.944 1.026", "O 1.021 1.751 0.718", "Si -0.302 2.378 0.055", "O -0.432 2.092 -1.512", "Si -0.015 2.113 -3.108", "O -1.650 1.910 0.809", "Si -2.242 1.035 2.098", "O 1.149 -1.657 1.375", "Si 1.418 -1.511 3.005", "F -0.208 3.976 0.239", "O 0.085 -0.906 -2.208", "P -1.100 -1.413 -1.307", "O -1.146 -2.983 -1.423", "O -0.998 -0.926 0.099", "O -2.401 -1.001 -2.058", "O -3.462 1.271 -1.468", "O 2.361 -0.841 -0.971", "O 0.864 -4.011 -0.105", "H 3.173 0.676 1.558", "H 2.802 3.020 2.032", "H 3.338 2.318 -0.224", "H -1.022 1.352 -3.873", "H 1.338 1.544 -3.289", "H -0.014 3.525 -3.561", "H -1.168 0.254 2.740", "H -3.336 0.171 1.615", "H -2.780 2.016 3.070", "H 0.405 -2.282 3.769", "H 2.768 -2.069 3.251", "H 1.370 -0.096 3.442", "H -4.366 1.151 -1.136", "H 0.994 -0.874 -1.748", "H 0.617 -4.757 0.463", "H 0.290 -1.324 0.968", "H -2.958 1.623 -0.711", "H -2.809 -0.095 -1.817", "H 2.117 -1.164 -0.073", "H 2.984 -1.497 -1.320", "H -0.387 -3.443 -0.928", "H 1.064 -3.269 0.511"]}, "run_times": ["search by a learned potential (OrbMol-v2) plus a model of solvation (40 atoms): 1,637 s on 32 vCPUs (AMD EPYC).", "convergence of saddles, with the descents to their ends, by B3LYP-D4 in C-PCM water, in PySCF, 4 runs (40 atoms): 1,449 to 3,352 s each on 16 vCPUs (AMD EPYC, Intel Xeon).", "relaxation of the lowest candidates by B3LYP-D4 in C-PCM water, in PySCF, 6 runs (40 atoms): 308 to 2,071 s each on 16 vCPUs (AMD EPYC, Intel Xeon).", "vibrations by B3LYP-D4 in C-PCM water, in PySCF, 18 runs (40 atoms): 1,301 to 2,343 s each on 32 vCPUs (AMD EPYC, Intel Xeon).", "def2-TZVPD single points in PySCF, in four functionals in SMD water, and in ωB97M-V also in C-PCM and a vacuum, 10 runs (40 atoms): 1,058 to 2,527 s each on 16 vCPUs (AMD EPYC, Intel Xeon).", "search by a learned potential (OrbMol-v2) plus a model of solvation, 3 runs (17 to 21 atoms): 192 to 689 s each on 16 vCPUs (AMD EPYC, Intel Xeon).", "relaxation of the lowest candidates by B3LYP-D4 in C-PCM water, in PySCF, 3 runs (17 to 21 atoms): 213 to 409 s each on 8 vCPUs (AMD EPYC).", "vibrations by B3LYP-D4 in C-PCM water, in PySCF, 3 runs (17 to 21 atoms): 227 to 614 s each on 16 vCPUs (AMD EPYC).", "search by a learned potential (OrbMol-v2) plus a model of solvation, 2 runs (2 to 6 atoms): 11 to 18 s each on 4 vCPUs (AMD EPYC).", "relaxation of the lowest candidates by B3LYP-D4 in C-PCM water, in PySCF, 2 runs (2 to 6 atoms): 12 to 17 s each on 4 vCPUs (AMD EPYC).", "vibrations by B3LYP-D4 in C-PCM water, in PySCF, 2 runs (2 to 6 atoms): 7 to 21 s each on 4 vCPUs (AMD EPYC).", "def2-TZVPD single points in PySCF, in four functionals in SMD water, and in ωB97M-V also in C-PCM and a vacuum, 5 runs (2 to 21 atoms): 11 to 406 s each on 4 vCPUs (AMD EPYC)."]}